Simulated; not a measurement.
{"material": "amorphous Ga₅₄In₂₆Zn₂₀ oxide", "nominal_atomic_percent": {"Ga": 22.5, "In": 10.83, "O": 58.33, "Zn": 8.33}, "how_its_cells_were_made": "The learned potential PET-MAD-S 1.6 cooled 6 melts of about 102 atoms (starting temperature 3000 to 3300 K) at 67 to 73 K/ps, with its pressure corrected to DFT's, to 45% of their starting temperature, and then to 300 K in a few ps. VASP, in r²SCAN+rVV10 without spin, then relaxed each glass's atoms and volume at 0 K. Springs kept the hot anions from pairing. So fast a quench leaves more disorder than a real glass has, and the composition may really crystallise or unmix.", "cells": 6, "density": {"method": "The volume that VASP's r²SCAN+rVV10 gave after the learned potential's quench.", "known_error": "It was 4% from the measured density (root mean square) in 45 oxide glasses and dense films.", "g_per_cm3": 5.71}, "thermal_conductivity": {"method": "Calculated by the harmonic theory of Allen and Feldman, in r²SCAN+rVV10 without spin, by our plane-wave PAW DFT code. That relaxed each cell's atoms again at its volume, to 0.003 eV/Å, and found its force constants by perturbation theory, at 500 eV and Γ. They were interpolated to 4×4×4 wavevectors, with the long-ranged forces of the Born charges. A mode's diffusivity sums its couplings to the others by the heat flux, and we gave that sum's delta function a Gaussian's standard deviation of 0.97 to 1 meV, which is four spacings of the lower half of the modes. The modes have Bose–Einstein statistics, and the structure is frozen at every temperature. Anharmonicity, the long free paths of sound waves, any electrons' heat and a film's interfaces are left out.", "known_error": "It usually reads low, and it failed its check on films. For about 55 bulk oxide glasses at room temperature, it gave a median 0.8 of the measured value, and 0.65 to 1.1 for eight in ten. About a quarter of those were measured as diffusivities, which we multiplied by our own heat capacities. For 19 oxide and nitride films the median was 0.8 too, but that range was 0.5 to 1.6, and it predicted the changes between one laboratory's films no better than assuming none. In–Zn and In–Ga–Zn oxides read 0.45 to 0.75, and no oxide of Hf or Zr could be checked. Other temperatures are nearly unchecked, and the cold values can be much lower still, as Si₃N₄'s was at 100 K.", "numerical_tests": "In tests on three to fourteen oxide cells each, other k-points, a higher cutoff or HSE06 moved the value at 300 K by under 2%. Twice the atoms moved Al₂O₃'s by 2%, and SiO₂'s by −1 ± 8%. VASP's force constants, with our own sum, agreed within 3% in two cells.", "at_300_k_w_per_m_k": 0.794, "its_standard_error_over_the_cells": 0.01, "by_cell_at_300_k_w_per_m_k": {"1": 0.8, "2": 0.815, "3": 0.842, "4": 0.78, "5": 0.745, "6": 0.785}, "thermal_diffusivity_at_300_k_mm2_per_s": 0.312, "by_temperature_w_per_m_k": {"100 K": 0.456, "150 K": 0.595, "200 K": 0.687, "250 K": 0.75, "300 K": 0.794, "400 K": 0.848, "500 K": 0.878, "600 K": 0.896}}, "minimum_thermal_conductivity": {"method": "Cahill and Pohl's formula, for comparison, with the speeds of sound from Voigt's averages of VASP's r²SCAN+rVV10 elastic constants. For those a learned potential proposed how the ions follow a strain.", "known_error": "For about 75 oxides and nitrides, the value at 300 K was a median 1.0 times the measured one, and 0.7 to 1.6 for eight in ten. Such cells' Young's moduli average about a fifth under the measured ones, so the speeds are probably a tenth low.", "longitudinal_and_transverse_speeds_km_per_s": [5.29, 2.72], "at_300_k_w_per_m_k": 0.98, "at_high_temperature_w_per_m_k": 1.1}, "thermodynamics": {"method": "Our harmonic sums over the same r²SCAN+rVV10 modes of our DFT code, at constant volume.", "known_error": "They weren't checked against measurements. They leave out anharmonicity, expansion, the glass transition and the configurational entropy.", "heat_capacity_j_per_g_k": {"100 K": 0.198, "150 K": 0.287, "200 K": 0.356, "250 K": 0.408, "300 K": 0.446, "400 K": 0.494, "500 K": 0.522, "600 K": 0.538}, "vibrational_entropy_at_300_k_j_per_k_and_mole_of_atoms": 21.0, "zero_point_energy_mev_per_atom": 65.8}, "vibrations": {"method": "Our sums over the same harmonic r²SCAN+rVV10 modes and Allen–Feldman diffusivities of our DFT code, with the cells pooled. A participation ratio is 1 where all atoms share a mode's energy equally.", "known_error": "They weren't checked against measurements. In four cells of various glasses, VASP's wavenumbers agreed within about 5 cm⁻¹ (root mean square). So small a cell describes the lowest band poorly, and overstates a localised mode's participation ratio.", "columns": ["per cent of the modes", "their mean diffusivity in mm²/s", "per cent of the conductivity at 300 K", "their mean participation ratio at Γ", "per cent of the infrared intensity at Γ, by the Born charges of every cell"], "by_wavenumber_per_cm": {"0 to 50": [1.6, 0.915, 6.0, 0.17, 0.2], "50 to 100": [8.7, 0.477, 17.1, 0.3, 1.1], "100 to 150": [11.6, 0.415, 19.5, 0.35, 2.1], "150 to 200": [10.1, 0.37, 14.7, 0.39, 4.1], "200 to 250": [9.0, 0.327, 11.3, 0.41, 5.1], "250 to 300": [8.1, 0.266, 7.8, 0.4, 6.5], "300 to 350": [6.8, 0.214, 5.0, 0.35, 6.7], "350 to 400": [5.1, 0.169, 2.8, 0.26, 8.7], "400 to 450": [4.5, 0.184, 2.5, 0.19, 11.1], "450 to 500": [4.9, 0.208, 2.8, 0.2, 12.9], "500 to 550": [5.8, 0.205, 3.0, 0.22, 13.7], "550 to 600": [6.0, 0.193, 2.7, 0.23, 9.4], "600 to 650": [5.7, 0.188, 2.2, 0.19, 7.5], "650 to 700": [4.7, 0.171, 1.5, 0.17, 4.7], "700 to 750": [4.2, 0.118, 0.8, 0.11, 3.7], "750 to 800": [2.5, 0.062, 0.2, 0.05, 1.9], "800 to 850": [0.7, 0.028, 0.0, 0.03, 0.6], "850 to 900": [0.1, 0.011, 0.0, 0.01, 0.1]}}, "dielectric_response": {"method": "Perturbation theory in r²SCAN+rVV10 by our DFT code, on a shifted 2×2×2 mesh, with the ions' part from the harmonic modes at Γ. One soft mode can dominate that part in a cell, so these are medians over every cell.", "known_error": "These weren't themselves checked against measurements. In 356 oxide cells both constants were a median 2% above those of a method in VASP, whose static constant erred by about 25% against measured oxides. That one was 1.6 to 1.8 times too high for five of nine films with much La or Zr, and only 0.4 to 0.6 of the four highest measured constants, those of Nb₂O₅, SrTa₂O₆, LaLuO₃ and a bismuth borate.", "electronic_dielectric_constant": 3.9, "static_dielectric_constant": 12.9, "mean_born_charges_e": {"Ga": 2.93, "In": 3.22, "O": -2.03, "Zn": 2.12}}, "run_times": ["r²SCAN+rVV10 relaxation, perturbation theory with a field and Allen–Feldman sums in our DFT code, 6 runs (101 to 103 atoms): 592 to 677 s each on 16 vCPUs (AMD EPYC)."]}